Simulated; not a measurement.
{"formula": "Na3AgCl4", "space_group": "I4/mmm", "property": "refractive index and optical absorption", "method": {"name": "r²SCAN by independent particles, moved to HSE06's gap, without excitons, local fields, phonons or spin–orbit coupling", "program": "dft", "known_error": "In our tests on 54 crystals with direct gaps over 1.2 eV, it missed the refractive index measured below the gap by 3% on average, while Abbe numbers were about a quarter too high, and absorption near the edge was often only half the measured."}, "notes": ["The onsets share the error of HSE06's gap. In our tests on 80 compounds of Cu or Ag, HSE06 missed the measured gap by 0.35 eV on average, and was usually too narrow.", "The remaining notes are on the crystal's structure and ground state.", "r²SCAN puts Cu's and Ag's filled d levels too high, so such a compound's gap is typically 1 to 2 eV too narrow, and can close."], "structure": {"cell": {"a": 5.588, "c": 11.186}, "sites": [["Na", "2a", 0, 0, 0], ["Na", "4d", 0, 0.5, 0.25], ["Ag", "2b", 0, 0, 0.5], ["Cl", "4c", 0, 0.5, 0], ["Cl", "4e", 0, 0, 0.2509]], "relaxed_in": "r²SCAN", "starting_structure": "a calculated one from the Alexandria database"}, "values": {"refractive_index_at_long_wavelengths": 1.69, "electronic_permittivity": 2.86, "refractive_index_at_589_nm": 1.72, "refractive_index_at_589_nm_by_polarisation": {"across c": 1.72, "along c": 1.7}, "birefringence_at_long_wavelengths": 0.018, "birefringence_at_589_nm": 0.022, "abbe_number": 40, "onset_of_direct_absorption_at_1_per_μm_eV": 5.25, "onset_above_band_gap_eV": 1.6, "onset_of_direct_absorption_at_10_per_μm_eV": 5.77, "direct_absorption_at_589_nm_per_μm": 0, "efficiency_of_an_ideal_solar_cell_0.5_μm_thick_by_direct_absorption_percent": 0.0}, "ground_state": {"method": "r²SCAN", "program": "dft", "energy_above_hull_meV_per_atom": 1, "magnetic_order": "none"}, "notes_on_the_results": {"notes": ["Every transition is moved up by 1.08 eV, which makes the least direct gap 5.19 eV, as in HSE06. The band gap in HSE06 is 3.65 eV, and without phonons nothing is absorbed between the two.", "The transition across r²SCAN's least direct gap, at Γ, is forbidden or nearly so: its Kane energy 2|p|²/m is under 0.01 eV. The first transition at that point whose mean Kane energy is 1 eV or more lies 0.68 eV higher.", "Some polarisation reaches 1 per μm at 5.24 eV, and at 5.39 eV all of them do, a spread of 0.15 eV. By axis, it is first reached at 5.24 eV across c and 5.39 eV along c.", "Up to 12 eV, the mean ε₂, smoothed by 0.1 eV, has peaks of 1.8 at 6.4 eV, 2.1 at 7.8 eV and 4.9 at 10.7 eV."]}, "run_times": {"this_property": ["HSE06 single point with band energies (8 atoms, 75 k-points, bands at 4 k-points): 8 s on 16 vCPUs (AMD EPYC).", "r²SCAN single point with independent-particle optics (8 atoms, 5×5×5 k-mesh, 71 bands, k·p interpolation between the k-points): 27 s on 4 vCPUs (Intel Xeon).", "r²SCAN single point with independent-particle optics (8 atoms, 5×5×5 k-mesh, 1 k-point for the optics, 18 empty bands): 10 s on 4 vCPUs (Intel Xeon).", "Together these used 4.6 vCPU-minutes."]}}